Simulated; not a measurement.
{"formula": "PrAs", "space_group": "Fm-3m", "property": "dilute substitutional solute", "of": {"solute": "Si"}, "method": {"name": "r²SCAN+rVV10 supercell, relaxed in a fixed cell and corrected for its strain", "program": "our DFT code", "known_error": "In pure non-magnetic metals, plain r²SCAN missed 22 measured heats of solution by 0.13 eV on average and up to 0.5, 32 changes of volume by 0.6 Å³ and up to 3.8, with transition metals' the worst, and 18 bindings with a vacancy by 0.07 eV and up to 0.2, and all three heats at saturation were 0.3 to 0.7 eV too high; no compound was checked."}, "notes": ["One atom of Si took the place of one of As or Pr in a supercell of 54 atoms that repeats every 12.9 Å, and the atoms were relaxed in the fixed cell. Each of two unlike sites was calculated.", "The remaining notes are on the crystal's structure and ground state.", "Pr is calculated as trivalent, with its 4f electrons held in the core, so their moment and levels are left out. Its PAW file is pslibrary's, regenerated with an added f projector that was set by agreement with VASP."], "structure": {"cell": {"a": 6.068}, "sites": [["Pr", "4a", 0, 0, 0], ["As", "4b", 0.5, 0.5, 0.5]], "relaxed_in": "r²SCAN+rVV10", "starting_structure": "a measured one from the Crystallography Open Database"}, "values": {"replaces": "As", "heat_of_solution_from_its_element_eV": -0.85, "chemical_potential_of_the_replaced_atom_for_that_heat_from_its_element_eV": -3.55, "heat_of_solution_at_saturation_eV": 0.81, "change_of_volume_Å3_per_solute_atom": 0.1, "strongest_binding_with_a_neighbouring_vacancy_that_is_not_rare_at_that_chemical_potential_eV": 0.2, "that_vacancy_is_of": "As"}, "ground_state": {"method": "r²SCAN+rVV10", "program": "our DFT code", "energy_above_hull_meV_per_atom": 0, "magnetic_order_without_4f_moments": "none"}, "notes_on_the_results": {"notes": ["Its heat of solution on As is −0.85 eV, counted from Si (space group Fd-3m), so dissolving it gives off heat. That is for the growth of the host that favours the solute most, with a chemical potential, counted from the element at 0 K, of −3.55 eV for As, in equilibrium with elemental Pr. The heat would be 2.50 eV on Pr, in the growth that favours each. So those differences needn't be site preferences. The Si prefers the site of As to that of Pr by 6.90 eV where the host is grown poorest in As, and the site of Pr to that of As by 0.20 eV where it is poorest in Pr. At saturation the heat on As is 0.81 eV, with chemical potentials, counted from the elements at 0 K, of −1.45 eV for Si and −3.35 eV for As, in equilibrium with solid PrSi from the Materials Project. The higher the heat at saturation, the less dissolves.", "With the Si on As, relaxing moves the nearest atoms: 6 Pr by 0.01 Å outwards. The Si stays on the site, and as nearest neighbours has 6 Pr at 3.04 Å. By the cell's stress and the host's bulk modulus, each atom of Si would hardly change the crystal's volume, by 0.1 Å³. This state has no moments, and no run started with one on the solute.", "On Pr the Si would change the volume by −2.6 Å³, ends 1.07 Å off the site, and has 3 As at 2.37 Å.", "Its binding energy with a vacancy of As at 4.29 Å is 0.20 eV, so they attract. There the Si, which is on As, moves 0.04 Å towards the empty site. With other neighbours it is 0.21 eV for Pr at 3.03 Å. Each is counted from the solute and the vacancy in cells of their own, with every cell corrected for its strain. A lone vacancy takes 0.00 eV on As and 7.26 eV on Pr, in the growth for which the heat of solution is given. A kind that takes over 0.3 eV more than the cheapest is rare, and its binding doesn't count.", "No site between the atoms was calculated. Each cell was relaxed again after the Si, or a lone vacancy's neighbour, had been pushed 0.3 Å off its place, so that no symmetry could hold it. That lowered the cell's energy by 0.18 eV for the lone Si on Pr, and the results above are for that form. A lower form may still have been missed. Zero-point motion and the entropy of vibrations are left out. The 4f electrons of Pr are held in the core, so their moments are left out, and their number can't change."]}, "run_times": {"this_property": ["Choice of a supercell: 4 s on 16 vCPUs (AMD EPYC).", "Our DFT code, r²SCAN+rVV10 single point, 3 runs (2 atoms, 15×15×15 k-mesh): 11 to 12 s each on 4 vCPUs (Intel Xeon), summing to 35 s.", "Our DFT code, r²SCAN+rVV10 single point, 7 runs (5×5×5 k-mesh): from 19 s (53 atoms) to 5.2 min (54 atoms) on 16 vCPUs, summing to 11 min.", "Our DFT code, r²SCAN+rVV10 relaxation in a fixed cell, 19 runs (16 k-points): from 12 s (53 atoms, 4 steps) to 3.8 min (54 atoms, 9 steps) on 16 vCPUs, summing to 21 min.", "Together these used 8.5 vCPU-hours.", "Its runs, timed or not, include those on the perfect crystal, but not any shared ones behind its elements' energies and its competing phases."]}}